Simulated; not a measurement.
{"step": "Al(CH3)2Cl* → Al(CH3)2* + Cl*", "covered_by": "(Cp)*, 5 in the cell, or 3.1 a nm²", "abbreviations": {"Cp": "cyclopentadienyl, C5H5"}, "face": "RuAl(100)", "about": "Part of a network of reactions for the thermal atomic layer deposition of RuAl on itself. The slab was cut from the crystal at rev-vdW-DF2's lattice (a = 2.993 Å), and is 8.8 Å thick, with its lowest 57% of atoms held and Al outermost. In rev-vdW-DF2 it had the lowest surface energy of 8 endings of 5 low-index faces that aren't polar, each in its smallest cell, at chemical potentials midway between those of the film's equilibria with its two neighbouring solids. In rev-vdW-DF2's tests of this slab with Cl, CO and an adatom, a finer k-mesh than the energies' moved an energy of adsorption by up to 0.02 eV (0.9%), a wider cell (where the site was the same) by 0.02 eV (0.9%), and more held layers by 0.02 eV (1.2%), where the percentages are of those energies' mean size.", "method": "Plane-wave PAW DFT in our DFT code. rev-vdW-DF2 made the structures and vibrations, from starts that learned potentials proposed, and r²SCAN+rVV10, optB88-vdW and RPBE are single points on those structures. optB88-vdW is close kin to rev-vdW-DF2, so their agreement shows little. RPBE has no dispersion, so it binds large fragments too weakly, to the slab and to each other. A star marks what is adsorbed. Energies are electronic, with no zero-point energy unless they say so. PET-MAD ran with D3 dispersion. The slab is Al72Ru54, with its lowest 72 atoms held, in a cell of 1.61 nm² by 27.5 Å, with a dipole correction. Its k-mesh is 2×2 shifted for structures and 3×3 for energies, which are extrapolated from a Gaussian smearing of 0.2 eV. Each energy had a search for lower electronic states. rev-vdW-DF2's also tested for a magnet, and the other methods have spin only where it found one. In a bond or a structure the slab's atoms are marked (s) and the layer's (l), and z is from the slab's highest atom under the layer alone. Atoms count as bonded within 1.22 times the sum of their covalent radii plus 0.1 Å, and hollows of different stacking aren't told apart. Wavenumbers are with the slab held still, so by the reduced mass the stretch of a bond to one of its atoms is too low, by up to about half where that atom is much the lighter. The layer is held still too, so the stretch of a heavy atom's bond to one of its light atoms can be several times too low. The layer's copies are spectators, and whatever the equation names is added to them. Every structure has that same count, which stay whole on the slab but are arranged anew, and its energy is taken against the layer alone, as its own search arranged it, which needn't be the lowest way. What is added can squeeze the spectators into the rest of a small cell, which can cost more than on a wide face at this coverage. Only a metal atom that is added, bare or in a complex, may bond to spectators, and not if one of its ligands is their like. Any other bond to one counts as another species, and so as another step. Whether such a layer would form, or last at a process's temperature, isn't tested here. Each reactant and product is at its lowest found, in a cell of its own with the whole layer. But Al(CH3)2Cl* was sought by landing the free molecule, so a lower form may lie behind a barrier. A path may pass through such a form, and the values still count from the given one.", "the_layer_alone_in_rev-vdW-DF2": {"copies_by_their_bonds": {"C to 1 Al": 3, "C to 1 Al (×2)": 2}}, "search": "The learned potential PET-MAD began 18 scans and 40 guesses with the bonds half made, tried tops in 64 further arrangements of the spectators, and refined the lowest. DFT tried 1 of its lowest paths, and a lower one may exist. Moves between sites, of the spectators too, are taken to be faster than the step.", "known_errors": ["Against 15 barriers of small molecules on Ru, Rh, Ir and NiAl, derived from measurements (three are those of functionals that match molecular beams, one of them RPBE), the mean absolute error was 0.41 eV (46% of the mean size) in rev-vdW-DF2, 0.50 (55%) in r²SCAN+rVV10, 0.35 (39%) in optB88-vdW and 0.16 (18%) in RPBE. On average rev-vdW-DF2 put the 7 from the gas 0.56 eV (77%) too low, the 5 splittings on the surface 0.29 eV (31%) too low and the 3 recombinations 0.28 eV (22%) too high. In rev-vdW-DF2, 29 differences between them of over 0.2 eV (0.87 on average) were 58% off, and 86% had the right sign. So rev-vdW-DF2 missed our pass mark (0.2 eV and 25%, with differences under 50% off and 85% right in sign). RPBE met it. Trends between faces are barely tested. No measured case had a halogen, a precursor or a large ligand, or was on Mo or a silicide.", "In all 26 whole reactions that were checked against tabulated enthalpies (of metal halides, carbonyls and RuO₄), all four methods put the way from the gaseous precursor to the film too far uphill, by a mean 1.6 to 1.9 eV a molecule (47% to 57% of the mean size). Their spread doesn't show this error, and how it's shared among the steps is unknown.", "That check is of clean faces. Among spectators only two values were checked, water's binding among O on Ru and CO's barrier to burning among O on Rh (with 0.44 of a layer, against the measured 0.5), and the mean absolute error was 0.18 eV (20% of the mean size) in rev-vdW-DF2, 0.33 (37%) in r²SCAN+rVV10, 0.18 (21%) in optB88-vdW and 0.27 (30%) in RPBE. These are too few for a pass.", "A lower arrangement may exist. A fragment that is no step's reactant has seldom had such a start.", "Of 161 random states and tops on covered faces, a search twice as long from another seed found one lower by over 0.1 eV for 29 (18%), by 1.12 eV at most, and only a higher one for 25. It found one for 1 of the 2 that had none.", "In 14 random cases with no spin in the narrower cells, VASP's r²SCAN+rVV10 gave the saddles' heights over their two ends within 0.008 eV of this program's on average (1.0% of their mean size), and 0.04 eV at worst."], "outcome": "On the lowest proposed path DFT found no saddle, and its start relaxed straight to the products. The top is no stationary point: DFT relaxed it with its reacting coordinates held where PET-MAD's path was highest, and with springs on any other bond within the adsorbate that was about to part.", "top_above_the_reactants_eV": {"covered": {"r²SCAN+rVV10": 0.52, "optB88-vdW": 0.73, "RPBE": 1.55}, "clean": {"rev-vdW-DF2": 0.54, "r²SCAN+rVV10": 0.67, "optB88-vdW": 0.51, "RPBE": 0.46}}, "top_above_the_free_molecule_eV": {"covered": {"r²SCAN+rVV10": -0.48, "optB88-vdW": -0.26, "RPBE": 1.44, "signs": "differ, but only by RPBE's"}, "clean": {"rev-vdW-DF2": -1.24, "r²SCAN+rVV10": -1.28, "optB88-vdW": -1.28, "RPBE": -0.42}}, "rates": {"about": "By transition-state theory, at kT/h over the highest in free energy of the top and the two sides, with no tunnelling, diffusion or count of equivalent paths. Where two fragments meet, a constant is per site, and is to be multiplied by both coverages. The adsorbate's atoms vibrate harmonically on a rigid slab, with imaginary modes and those under 50 cm⁻¹ raised to that, which understates the entropy of what is loosely bound. They leave out the layer's own vibrations and the entropy of its arrangements. The products apart have no energy here, so no rise to them is counted.", "°C": [200, 300, 400], "forward": {"rev-vdW-DF2_zero_point_change_to_the_top_eV": 0.02, "rev-vdW-DF2_prefactor_over_the_top_at_300_°C_per_s": "9.6e+09", "log10_rate_constant_per_s": {"rev-vdW-DF2": [3.1, 4.3, 5.1], "r²SCAN+rVV10": [4.3, 5.3, 5.9], "optB88-vdW": [2.1, 3.4, 4.3], "RPBE": [-6.7, -3.8, -1.8], "range": [11.0, 9.1, 7.7], "range_without_RPBE": [2.2, 1.9, 1.6]}}, "from_the_gas": {"about": "Of an ideal gas that is trapped at every collision, and then either leaves or takes this step, on 15 sites a nm². It assumes a free way to where the path begins, which may be a ready hole in the layer, so the real chance may be orders of magnitude lower.", "collisions_per_site_and_s_at_10_Pa": [8400.0, 7600.0, 7000.0], "log10_chance_per_collision_if_the_way_in_is_free": {"rev-vdW-DF2": [-5.6, -5.9, -6.0], "r²SCAN+rVV10": [-3.1, -3.8, -4.3], "optB88-vdW": [-5.5, -5.8, -5.9], "RPBE": [-23.5, -20.7, -18.7], "range": [20.4, 16.9, 14.4], "range_without_RPBE": [2.5, 2.1, 1.7]}}}, "in_rev-vdW-DF2": {"apart": {"Al(CH3)2Cl*": "it lies clear of the slab; Al to a spectator's C", "Al(CH3)2*": "it lies clear of the slab; Al to a spectator's C (×2)"}, "along_the_path": {"top": {"eV_against_the_top_on_the_structures_mesh": 0.0, "parting_Al1–Cl10_Å": 3.18, "bonded": "Al to 4 Al and 1 Ru; C to 1 Al (×2); Cl to 1 Al; Al to a spectator's C"}, "after": {"eV_against_the_top_on_the_structures_mesh": -0.06, "parting_Al1–Cl10_Å": 3.76, "bonded": "Al to 4 Al and 1 Ru; C to 1 Al (×2); Cl to 2 Al; Al to a spectator's C"}}, "at_the_top": {"bonds_to_the_slab_Å": {"Al1–Al(s)": [2.6, 2.78, 2.9, 3.1], "Al1–Ru(s)": [2.76], "C2–Al(s)": [2.18], "C6–Al(s)": [2.52], "Cl10–Al(s)": [2.27]}, "own_bonds_Å": {"Al1–C2": 2.14, "Al1–C6": 2.04}, "bader_charge_e": -0.53, "bader_charges_e": {"Al1": 1.98, "C2": -0.9, "C6": -0.77, "Cl10": -0.83}, "work_function_eV": {"the_layer_alone": 4.07, "with_it": 4.04}, "wavenumbers_cm-1": "105 131 162 171 197 209 225 236 249 260 297 357 437 531 571 610 644 669 1201 1217 1371 1382 1398 1410 2848 2909 2923 2965 3044 3045", "to_the_nearest_spectators_Å": ["Al1–C(l) 2.21", "H7–H(l) 1.89", "H9–H(l) 1.95", "H9–H(l) 2.18"], "structure_Å": "Al1 0.00 0.00 1.59; C2 -2.09 0.09 2.03; H3 -2.35 -0.87 2.49; H4 -3.03 0.52 1.65; H5 -1.81 0.79 2.84; C6 0.63 1.80 2.32; H7 1.71 1.76 2.50; H8 0.11 1.87 3.29; H9 0.46 2.80 1.87; Cl10 3.06 -0.76 2.01; Ru(s) 0.33 -0.11 -1.15; Al(s) 0.31 -2.32 -0.13; Al(s) 0.38 2.12 -0.17; Al(s) 2.58 -0.14 -0.12; Al(s) -1.93 -0.06 -0.14; C(l) 0.32 -1.30 3.35; H(l) 3.30 1.40 3.46; H(l) -1.18 3.64 2.50; H(l) 1.18 4.73 2.58"}}, "notes": ["Al(CH3)2Cl* is bound differently on the clean face (Al to 4 Al and 1 Ru; C to 1 Al; Cl to 1 Al), so the two faces' values are of unlike states.", "Al(CH3)2* is bound differently on the clean face (Al to 4 Al and 1 Ru; C to 1 Al), so the two faces' values are of unlike states.", "Some of the clean face's values are from a cell of another width."], "doubts": ["The barrier to getting through the layer from the gas has no estimate here, and may be what limits this step."], "notes_on_the_results": {"doubts": ["In rev-vdW-DF2 1 of 4 starts of Al(CH3)2* didn't stay as they were. The lowest of those bonded to a spectator, or changed or pushed off one, 0.28 eV above the given state."]}, "run_times": ["a search for a fragment's layers with the learned potential PET-MAD (226 atoms): 6,252 s on 16 vCPUs (AMD EPYC).", "anneals by molecular dynamics, and relaxations with a learned potential, and not DFT (176 atoms): 105 s on one shared H100.", "relaxations with a learned potential, and not DFT (176 atoms): 4 s on one shared H100.", "rev-vdW-DF2 relaxation of a slab in our DFT code, 4 runs (176 atoms): 517 to 1,023 s each on 16 vCPUs (AMD EPYC).", "rev-vdW-DF2 single point on a slab in our DFT code, with a search for lower electronic states, 3 runs (176 to 186 atoms): 47 to 936 s each on 16 vCPUs (AMD EPYC, Intel Xeon).", "a search for a fragment's poses with the learned potential PET-MAD (136 atoms): 870 s on 16 vCPUs (AMD EPYC).", "a search for a step's saddles with the learned potential PET-MAD, 2 runs (136 to 186 atoms): 2,545 to 3,412 s each on 16 vCPUs (AMD EPYC, Intel Xeon).", "a search for a fragment's poses among spectators with the learned potential PET-MAD (186 atoms): 2,119 s on 16 vCPUs (AMD EPYC).", "rev-vdW-DF2 search for a saddle and its ends in our DFT code, with the learned potential PET-MAD choosing the steps (186 atoms): 1,483 s on 16 vCPUs (Intel Xeon).", "r²SCAN+rVV10 single point on a slab in our DFT code, with a search for lower electronic states, 2 runs (176 to 186 atoms): 305 to 374 s each on 16 vCPUs (AMD EPYC).", "optB88-vdW single point on a slab in our DFT code, with a search for lower electronic states, 2 runs (176 to 186 atoms): 80 to 126 s each on 16 vCPUs (AMD EPYC).", "RPBE single point on a slab in our DFT code, with a search for lower electronic states, 2 runs (176 to 186 atoms): 68 to 84 s each on 16 vCPUs (AMD EPYC).", "rev-vdW-DF2 force constants of an adsorbate by finite differences in our DFT code, 2 runs (186 atoms): 762 to 1,290 s each on 16 vCPUs (AMD EPYC)."]}